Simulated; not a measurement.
{"formula": "Cs3ScF6", "space_group": "P2_1/c", "property": "refractive index and optical absorption", "method": {"name": "r²SCAN by independent particles, moved to HSE06's gap, without excitons, local fields, phonons or spin–orbit coupling", "program": "dft", "known_error": "In our tests on 54 crystals with direct gaps over 1.2 eV, it missed the refractive index measured below the gap by 3% on average, while Abbe numbers were about a quarter too high, and absorption near the edge was often only half the measured."}, "notes": ["The onsets rest on HSE06's gap, which is too narrow in such halides, and leave out excitons, which lower a real edge and so take back part of that error. In our tests on five, that gap lay from 1.5 eV under the measured edge of absorption to 0.3 above it.", "The remaining notes are on the crystal's structure and ground state.", "The gap of a halide in r²SCAN is typically 25 to 35% too narrow, by our tests."], "values": {"refractive_index_at_long_wavelengths": 1.5, "electronic_permittivity": 2.24, "refractive_index_at_589_nm": 1.51, "birefringence_at_long_wavelengths": 0.001, "birefringence_at_589_nm": 0.001, "abbe_number": 79, "onset_of_direct_absorption_at_1_per_μm_eV": 8.76, "onset_above_band_gap_eV": 0.27, "onset_of_direct_absorption_at_10_per_μm_eV": 9.2, "direct_absorption_at_589_nm_per_μm": 0, "efficiency_of_an_ideal_solar_cell_0.5_μm_thick_by_direct_absorption_percent": 0.0}, "structure": {"cell": {"a": 6.819, "b": 6.786, "c": 11.867, "beta": 126.41}, "sites": [["Cs", "2a", 0, 0, 0], ["Cs", "4e", 0.2437, 0.0271, 0.7524], ["Sc", "2d", 0.5, 0, 0.5], ["F", "4e", 0.2327, 0.1848, 0.4601], ["F", "4e", 0.2742, 0.7675, 0.449], ["F", "4e", 0.3781, 0.0263, 0.298]], "relaxed_in": "r²SCAN", "starting_structure": "a guess, made by putting other elements into a known structure and scaling its cell"}, "ground_state": {"method": "r²SCAN", "program": "dft", "energy_above_hull_meV_per_atom": 0, "magnetic_order": "none"}, "notes_on_the_results": {"notes": ["Every transition is moved up by 1.20 eV, which makes the least direct gap 8.59 eV, as in HSE06. The band gap in HSE06 is 8.49 eV, and without phonons nothing is absorbed between the two.", "The transition across r²SCAN's least direct gap, at Γ, is forbidden or nearly so: its Kane energy 2|p|²/m is under 0.01 eV. The first transition at that point whose mean Kane energy is 1 eV or more lies 0.16 eV higher.", "The polarisations' onsets lie close together: their spread, from where one reaches 1 per μm to where all do, is 0.01 eV.", "Up to 16 eV, the mean ε₂, smoothed by 0.1 eV, has peaks of 3.3 at 9.6 eV, 2.4 at 11.8 eV and 4.7 at 14.8 eV."]}, "run_times": {"this_property": ["HSE06 single point with band energies (20 atoms, 12 k-points, bands at 6 k-points): 12 s on 16 vCPUs (AMD EPYC).", "r²SCAN single point with independent-particle optics (20 atoms, 36 k-points, 18-point k-mesh for the optics, 186 bands, k·p interpolation between the k-points): 79 s on 4 vCPUs (Intel Xeon).", "r²SCAN single point with independent-particle optics (20 atoms, 36 k-points, 1 k-point for the optics, 69 empty bands): 27 s on 4 vCPUs (Intel Xeon).", "Together these used 10 vCPU-minutes."]}}